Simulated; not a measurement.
{"material": "amorphous SiO₂/largely crystalline HfO₂ with an oxide layer of 75% Ce and 25% Gd", "family": "dipole layers between amorphous silica and largely crystalline hafnia", "design": {"dopant": "Ce", "codopant": "Gd", "share": 25}, "added_cations_1e14_per_cm2": {"Ce": 5.44, "Gd": 1.81}, "method": "Learned potentials made this structure. NEP89 quenched the two films, and PET-MAD relaxed them, and then, with every mass set to 25 u, melted the middle of the stack at 5000 K, held it at 3200 K for 4.5 ps, cooled it to 1400 K in 9 ps and then to 100 K, and relaxed it. r²SCAN in VASP at 420 eV (PAW, Γ point, dipole correction) then relaxed it for up to 12 steps, towards 0.12 eV/Å. Atoms tagged 0 stayed where the potentials put them, and those tagged 2 moved as one body. A threshold shift is the vacuum step of a blank, which is the same stack with a layer of HfO₂, less this stack's. The learned potential is poor for open 4f shells, so it melted Y in place of Gd, and only the DFT relaxation tells the two apart. There Gd is trivalent, with its 4f electrons held in the core, so their levels are left out of the gap. Our DFT code has no PAW file of Eu, Gd or Yb with 4f in the core, so VASP calculated these cells. The undoped ones are our DFT code's.", "check_against_measurements": "This method missed its check: for six elements, differences between mean shifts were 0.32 V off, where 0.25 was allowed and predicting no change gives 0.44. That supports a large change's direction, and not its size. The other quantities are unchecked. No measured shift was compared for Ce. Measured with Gd alone, in other stacks: about −0.35 V from a cap of unknown dose, though +0.11 V without the gate's silicon overlayer (Caraveo-Frescas et al., Applied Physics Letters, 2012).", "limits": "There is no silicon channel, gate metal or fixed charge, and the layer was put at the interface by hand. The potentials have no explicit long-range electrostatics. PET-MAD's energies favour large dipoles more than r²SCAN's do, so it probably exaggerates differences between layers. The slab's free faces can set its gap. The melt's height is fixed by an assumed volume for each oxide, which the added thickness mostly repeats.", "note": "This is one small glass. Its step scatters from glass to glass by 0.6 to 1.2 V, depending on the layer, so only the mean of many is a prediction. A state's shares are of its weight inside VASP's PAW spheres, and another division would give other shares.", "zero_of_the_shifts": "The blank only adds HfO₂ to HfO₂, which should shift nothing, yet its vacuum step lies 0.26 ± 0.05 V from that of the stack with no layer, for an unknown cause. So the zero of these shifts is unsure by about that much, and those from the blank were mostly more negative than the measured ones.", "threshold_shift_of_all_cells_V": {"mean": -0.508, "standard_error": 0.065, "cells": 121, "mean_from_the_stack_with_no_layer": -0.233}, "left_out_of_the_mean_because": "the gap was under 0.2 eV", "r2SCAN": {"vacuum_step_hafnia_less_silica_eV": 0.674, "slab_gap_eV": 0.053, "highest_filled_state_shares": {"O": 0.93, "Si": 0.0, "Hf": 0.05, "Ce": 0.02, "Gd": 0.0}, "lowest_empty_state_shares": {"O": 0.01, "Si": 0.0, "Hf": 0.0, "Ce": 0.99, "Gd": 0.0}, "threshold_shift_V": -1.845, "largest_force_left_eV_per_angstrom": 0.643, "dopants": {"Ce": {"effective_coordination_number": 3.44, "oxygen_bond_angstrom": 2.149, "share_of_its_oxygens_on_Si": 0.67, "share_of_its_oxygens_on_Hf": 0.29}, "Gd": {"effective_coordination_number": 5.13, "oxygen_bond_angstrom": 2.275, "share_of_its_oxygens_on_Si": 0.7, "share_of_its_oxygens_on_Hf": 0.3}}, "Si_O_Si_bridges": 38, "oxygens_on_one_Si": 21, "O_O_bonds": 0}, "structure_from_the_learned_potentials": {"cell_angstrom": [10.5, 10.5, 29.0], "elements": "O O O O O Si Si O O O O O O O Si O O Si O O O Si Si Si Si O O Si O O O Si O Si O O O O O O O Si O O O Si O Si O O Si Si O O Si O Si O O Si Si O O O Si O Si O O Si O Si Hf Hf Hf Hf Hf O O O O Hf O O Hf O Hf Hf Hf O O O O Hf O Hf O O O O O O O O O O O O O O O Hf Hf O Hf O Hf O O O Hf O Hf O O O O Hf O Hf O Hf Hf Hf O O O O O O O O O Hf O O O O Ce O Ce O Gd Ce O Ce O O Ce Ce O O O Gd O O O", "tags": "11101111001111100001111010001011000001101101100001000001001011000110000121212121212221212211122211122221221121121221221211112211111121221221221111111111111111111111111", "positions_angstrom": [[0.026, 0.576, 9.243], [2.269, 8.0, 10.349], [2.307, 4.892, 9.807], [6.349, 4.383, 5.56], [6.824, 8.817, 9.323], [3.691, 7.616, 15.686], [1.792, 9.466, 14.808], [7.41, 7.465, 11.652], [3.03, 7.819, 5.912], [0.044, 4.913, 8.291], [1.446, 9.441, 16.42], [7.878, 5.099, 10.884], [5.173, 5.156, 10.874], [9.515, 6.566, 12.54], [2.888, 1.571, 10.646], [4.617, 9.996, 6.081], [5.6, 1.878, 5.566], [1.66, 4.864, 8.347], [2.139, 3.711, 7.315], [5.089, 6.836, 15.244], [7.289, 5.387, 13.511], [6.525, 4.957, 10.004], [2.457, 9.174, 9.252], [7.954, 4.515, 5.824], [8.005, 6.014, 12.245], [3.749, 8.804, 8.261], [10.024, 2.492, 7.246], [2.183, 3.877, 5.694], [6.529, 3.438, 9.421], [4.959, 3.397, 7.64], [7.676, 1.16, 13.992], [10.401, 1.721, 10.361], [3.728, 3.622, 5.264], [8.817, 10.15, 5.96], [9.662, 0.844, 5.229], [1.021, 2.878, 5.098], [1.15, 9.013, 8.259], [7.963, 8.999, 13.906], [6.36, 6.274, 8.931], [2.187, 6.271, 7.752], [2.686, 0.085, 9.956], [7.036, 10.259, 13.461], [5.723, 0.973, 8.039], [9.508, 8.834, 10.002], [9.833, 1.658, 15.453], [6.803, 7.678, 8.111], [1.872, 5.429, 5.285], [10.202, 9.527, 8.743], [5.679, 7.827, 6.942], [3.584, 1.587, 12.061], [5.149, 3.364, 6.012], [10.038, 2.383, 5.618], [9.385, 9.998, 7.462], [8.171, 4.303, 7.44], [5.798, 0.552, 6.457], [3.701, 2.417, 9.521], [9.48, 3.697, 8.188], [8.848, 3.365, 5.078], [2.172, 3.054, 16.339], [4.233, 8.568, 6.747], [6.427, 8.535, 10.966], [9.412, 2.906, 9.628], [7.244, 10.468, 6.077], [8.555, 5.945, 5.308], [9.135, 7.288, 6.027], [2.758, 8.178, 14.456], [5.224, 2.399, 8.961], [8.223, 7.359, 7.386], [0.26, 7.228, 6.205], [1.817, 6.752, 6.24], [8.934, 8.699, 5.226], [8.242, 1.358, 15.584], [0.934, 1.239, 23.486], [5.169, 4.776, 19.767], [3.528, 2.989, 22.401], [10.383, 8.113, 19.727], [8.777, 6.489, 22.377], [6.296, 3.081, 19.996], [2.412, 4.738, 22.105], [3.799, 6.42, 20.27], [7.657, 4.74, 22.093], [2.551, 2.936, 18.559], [4.899, 2.993, 23.874], [7.341, 9.984, 23.911], [6.193, 1.238, 23.497], [3.809, 10.078, 20.266], [3.529, 6.491, 22.398], [7.701, 2.989, 18.515], [8.775, 9.989, 22.376], [2.086, 2.987, 23.922], [5.562, 10.179, 14.068], [6.425, 8.374, 18.097], [9.338, 1.099, 11.413], [6.194, 4.739, 23.494], [10.144, 2.989, 23.852], [0.938, 4.737, 23.488], [5.127, 3.387, 14.805], [9.072, 9.994, 20.228], [3.787, 2.929, 20.252], [4.939, 1.245, 21.915], [4.939, 8.239, 21.914], [7.342, 6.489, 23.908], [2.084, 6.49, 23.914], [8.959, 8.313, 18.222], [7.658, 8.238, 22.09], [10.186, 1.242, 21.896], [6.512, 4.764, 17.993], [0.719, 7.369, 17.958], [10.186, 8.243, 21.898], [6.255, 6.546, 19.858], [7.771, 10.458, 16.361], [6.195, 8.237, 23.492], [7.698, 6.512, 18.42], [7.342, 2.99, 23.91], [0.938, 8.24, 23.485], [5.82, 1.408, 10.354], [3.527, 9.992, 22.397], [4.898, 9.992, 23.869], [6.313, 9.968, 20.049], [2.083, 9.99, 23.918], [2.504, 10.068, 18.077], [1.216, 4.581, 18.198], [5.124, 1.221, 19.797], [9.05, 1.326, 18.34], [10.145, 6.49, 23.852], [4.898, 6.491, 23.874], [1.076, 2.947, 20.07], [5.026, 8.316, 19.778], [3.33, 8.249, 18.635], [2.49, 6.333, 18.54], [1.242, 1.365, 18.122], [10.394, 4.689, 19.798], [8.775, 2.99, 22.378], [10.472, 1.195, 19.738], [2.41, 1.242, 22.102], [10.186, 4.738, 21.9], [9.007, 3.023, 20.237], [2.413, 8.243, 22.104], [4.936, 4.744, 21.915], [1.055, 9.805, 19.522], [10.142, 9.995, 23.851], [7.657, 1.239, 22.099], [8.981, 6.468, 20.153], [7.748, 10.112, 18.58], [7.702, 2.777, 16.284], [9.071, 4.67, 18.203], [4.91, 8.138, 11.039], [3.776, 1.206, 18.204], [6.306, 4.8, 15.419], [0.367, 8.964, 14.083], [0.261, 3.409, 16.308], [7.819, 6.746, 16.343], [6.401, 8.601, 15.856], [10.195, 7.379, 16.139], [1.067, 6.407, 20.134], [7.633, 0.906, 9.939], [3.775, 4.664, 18.334], [6.981, 9.942, 11.748], [9.649, 8.646, 12.343], [3.748, 6.498, 10.081], [1.359, 2.219, 10.772], [2.352, 0.381, 14.389], [4.262, 9.001, 16.374], [4.123, 1.424, 14.069], [10.459, 5.54, 15.551], [6.526, 1.266, 18.323], [2.799, 6.603, 16.549]]}, "structure_after_r2SCAN": {"cell_angstrom": [10.5, 10.5, 29.0], "elements": "O O O O O Si Si O O O O O O O Si O O Si O O O Si Si Si Si O O Si O O O Si O Si O O O O O O O Si O O O Si O Si O O Si Si O O Si O Si O O Si Si O O O Si O Si O O Si O Si Hf Hf Hf Hf Hf O O O O Hf O O Hf O Hf Hf Hf O O O O Hf O Hf O O O O O O O O O O O O O O O Hf Hf O Hf O Hf O O O Hf O Hf O O O O Hf O Hf O Hf Hf Hf O O O O O O O O O Hf O O O O Ce O Ce O Gd Ce O Ce O O Ce Ce O O O Gd O O O", "tags": "11101111001111100001111010001011000001101101100001000001001011000110000121212121212221212211122211122221221121121221221211112211111121221221221111111111111111111111111", "positions_angstrom": [[0.018, 0.558, 9.258], [2.195, 7.98, 10.341], [2.265, 4.827, 9.822], [6.349, 4.383, 5.56], [6.795, 8.836, 9.282], [3.584, 7.428, 15.499], [1.673, 9.295, 14.721], [7.368, 7.429, 11.531], [3.03, 7.819, 5.912], [0.044, 4.913, 8.291], [1.409, 9.284, 16.33], [7.914, 5.082, 10.733], [5.208, 5.07, 10.82], [9.508, 6.577, 12.381], [2.869, 1.544, 10.659], [4.617, 9.996, 6.081], [5.6, 1.878, 5.566], [1.66, 4.864, 8.347], [2.139, 3.711, 7.315], [4.978, 6.669, 15.018], [7.293, 5.335, 13.351], [6.533, 4.94, 9.893], [2.471, 9.144, 9.242], [7.954, 4.515, 5.824], [8.01, 5.979, 12.105], [3.749, 8.804, 8.261], [10.024, 2.492, 7.246], [2.183, 3.877, 5.694], [6.544, 3.387, 9.373], [4.959, 3.397, 7.64], [7.626, 1.076, 13.87], [10.382, 1.712, 10.359], [3.728, 3.622, 5.264], [8.817, 10.15, 5.96], [9.662, 0.844, 5.229], [1.021, 2.878, 5.098], [1.15, 9.013, 8.259], [7.83, 8.922, 13.78], [6.373, 6.263, 8.885], [2.187, 6.271, 7.752], [2.664, 0.036, 10.01], [6.905, 10.212, 13.379], [5.723, 0.973, 8.039], [9.481, 8.801, 9.962], [9.79, 1.442, 15.295], [6.803, 7.678, 8.111], [1.872, 5.429, 5.285], [10.202, 9.527, 8.743], [5.679, 7.827, 6.942], [3.544, 1.624, 12.08], [5.149, 3.364, 6.012], [10.038, 2.383, 5.618], [9.385, 9.998, 7.462], [8.171, 4.303, 7.44], [5.798, 0.552, 6.457], [3.656, 2.362, 9.482], [9.48, 3.697, 8.188], [8.848, 3.365, 5.078], [2.183, 2.749, 16.135], [4.233, 8.568, 6.747], [6.384, 8.522, 10.891], [9.4, 2.882, 9.618], [7.244, 10.468, 6.077], [8.555, 5.945, 5.308], [9.135, 7.288, 6.027], [2.629, 8.012, 14.278], [5.19, 2.378, 8.945], [8.223, 7.359, 7.386], [0.26, 7.228, 6.205], [1.817, 6.752, 6.24], [8.934, 8.699, 5.226], [8.196, 1.211, 15.467], [0.822, 1.066, 23.277], [5.046, 4.578, 19.591], [3.416, 2.816, 22.192], [10.262, 7.934, 19.561], [8.665, 6.316, 22.169], [6.196, 2.911, 19.807], [2.3, 4.565, 21.897], [3.688, 6.241, 20.074], [7.545, 4.567, 21.884], [2.452, 2.752, 18.369], [4.787, 2.82, 23.666], [7.229, 9.81, 23.702], [6.081, 1.064, 23.288], [3.672, 9.918, 20.029], [3.417, 6.318, 22.189], [7.618, 2.822, 18.355], [8.663, 9.816, 22.168], [1.974, 2.814, 23.713], [5.442, 10.138, 13.98], [6.325, 8.212, 17.965], [9.302, 1.068, 11.395], [6.082, 4.566, 23.286], [10.032, 2.816, 23.644], [0.826, 4.564, 23.279], [5.055, 3.283, 14.69], [8.952, 9.817, 20.032], [3.684, 2.753, 20.054], [4.827, 1.072, 21.707], [4.827, 8.066, 21.705], [7.23, 6.316, 23.7], [1.972, 6.316, 23.706], [8.856, 8.136, 18.021], [7.546, 8.065, 21.881], [10.074, 1.069, 21.687], [6.39, 4.594, 17.818], [0.616, 7.189, 17.804], [10.074, 8.07, 21.689], [6.138, 6.354, 19.694], [7.705, 10.314, 16.212], [6.083, 8.063, 23.284], [7.581, 6.307, 18.299], [7.23, 2.817, 23.702], [0.826, 8.067, 23.277], [5.757, 1.41, 10.364], [3.415, 9.819, 22.188], [4.786, 9.819, 23.66], [6.188, 9.808, 19.873], [1.971, 9.817, 23.71], [2.421, 9.906, 18.05], [1.102, 4.376, 17.973], [5.032, 1.062, 19.612], [8.956, 1.156, 18.168], [10.033, 6.317, 23.643], [4.786, 6.318, 23.665], [0.966, 2.786, 19.864], [4.935, 8.122, 19.603], [3.25, 8.046, 18.458], [2.388, 6.143, 18.359], [1.171, 1.154, 18.002], [10.301, 4.499, 19.602], [8.663, 2.817, 22.169], [10.361, 1.027, 19.566], [2.298, 1.068, 21.894], [10.074, 4.564, 21.691], [8.912, 2.85, 20.036], [2.301, 8.07, 21.896], [4.824, 4.571, 21.706], [0.924, 9.623, 19.406], [10.03, 9.822, 23.642], [7.545, 1.066, 21.891], [8.87, 6.334, 19.977], [7.64, 9.94, 18.434], [7.657, 2.625, 16.144], [8.925, 4.561, 18.067], [4.867, 8.137, 10.997], [3.698, 1.04, 18.016], [6.29, 4.666, 15.293], [0.215, 8.774, 14.056], [0.254, 3.219, 16.05], [7.66, 6.546, 16.194], [6.292, 8.453, 15.724], [10.035, 7.186, 16.026], [0.96, 6.213, 19.93], [7.587, 0.964, 9.959], [3.647, 4.483, 18.169], [6.93, 9.92, 11.662], [9.542, 8.679, 12.286], [3.585, 6.394, 10.523], [1.334, 2.192, 10.782], [2.114, 0.197, 14.132], [4.152, 8.821, 16.176], [3.916, 1.363, 14.17], [10.291, 5.284, 15.424], [6.448, 1.1, 18.158], [2.698, 6.42, 16.369]]}, "run_times": ["melt and quench of 2 cells with the learned potential PET-MAD, 64 runs (167 atoms): 2,707 to 6,148 s each on 4 vCPUs (AMD EPYC, Intel Xeon).", "r²SCAN relaxation in VASP, 127 runs (167 atoms): 1,610 to 22,745 s each on 16 vCPUs (AMD EPYC, Intel Xeon).", "HSE06 single point in VASP, 4 runs (167 atoms): 1,684 to 2,945 s each on 16 vCPUs (AMD EPYC, Intel Xeon).", "r²SCAN relaxation in VASP, with no result as it passed its time limit: 24,004 s on 16 vCPUs (Intel Xeon)."]}